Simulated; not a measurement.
{"formula": "BaAu2Bi2", "space_group": "P2_1/m", "property": "orbital make-up of the electronic states", "method": {"name": "r²SCAN+rVV10, with Löwdin's projections of the states", "program": "our DFT code", "known_error": "In our tests on 61 crystals, our DFT code and VASP agreed within 0.05 eV on a centre and 1 point on a share nine times in ten, but another choice of orbitals often changes a share by 10 to 60% of itself, and typically moves a centre by 0.1 eV, or by 0.3 for an early metal's d and 0.7 for a metal's p."}, "notes": ["Our DFT code projects the states on free atoms' orbitals, made orthogonal by Löwdin's method, and our own script averages over energy, so counts and shares are approximate.", "A shell's centre is the mean energy of the middle 80% of its filled states, over all its element's atoms, and its marks are the means around their 10% and 90% points. Its count includes its share of the bonds, so a formally empty shell has one too.", "Energies are from the Fermi level, and states are counted down to −12 eV, or −17 for Ba 5p, Bi 6s and Bi 6p. A shell may have gaps between its marks, so its centre is a mean and needn't be a level. Weight in a distant band can pull a mark far out, and the centre too.", "Densities of states are of both spins, and are converged to about 5%, except beside narrow peaks and in dips. Those at the Fermi level are averaged over about 0.1 eV, so beside a steep edge they take in its tail.", "The rest of the states lies in shells that aren't named, such as most elements' outer s, or in no orbital, as between the atoms. Most metals' empty p shells aren't projected on, so their neighbours' counts and shares take in part of that weight.", "The empty d shell of Ba is projected on for the shares, and not for the counts.", "The d shell of Ba is wide enough to take in part of the neighbours' states, so its weight at the Fermi level can be too high.", "These states are calculated without spin–orbit coupling, which would split Au 5d, Ba 5p and Bi 6p."], "structure": {"cell": {"a": 5.071, "b": 4.848, "c": 11.528, "beta": 91.59}, "sites": [["Ba", "2e", 0.2229, 0.25, 0.2438], ["Au", "2e", 0.2481, 0.25, 0.6383], ["Au", "2e", 0.8325, 0.25, 0.0027], ["Bi", "2e", 0.3237, 0.25, 0.8787], ["Bi", "2e", 0.7459, 0.25, 0.5023]], "relaxed_in": "r²SCAN+rVV10", "starting_structure": "a calculated one, made by putting other elements into a structure from the Materials Project or the Crystallography Open Database and relaxing it with the learned potential PET-OMat"}, "values": {"filled_shells": {"Ba 5p": {"electrons_per_atom": 6.0, "centre_eV": -14.11, "lower_mark_eV": -14.2, "upper_mark_eV": -13.7}, "Au 5d": {"electrons_per_atom": 9.7, "centre_eV": -4.72, "lower_mark_eV": -5.6, "upper_mark_eV": -3.4}, "Bi 6s": {"electrons_per_atom": 1.9, "centre_eV": -11.13, "lower_mark_eV": -12.3, "upper_mark_eV": -5.2}, "Bi 6p": {"electrons_per_atom": 3.8, "centre_eV": -3.03, "lower_mark_eV": -6.1, "upper_mark_eV": -0.6}}, "states_at_the_fermi_level_per_eV_per_atom": 0.32, "mean_states_per_eV_per_atom_in_ranges_from_the_fermi_level": {"−1.5 to 0 eV": 0.45, "−0.3 to 0 eV": 0.31, "0 to 0.3 eV": 0.29, "0 to 1.5 eV": 0.35}, "shares_at_the_fermi_level_percent": {"Bi 6p": 59, "Ba 5d": 16, "Au 5d": 12, "Bi 6s": 3, "the rest": 9}, "states_at_the_fermi_level_per_eV_per_atom_of_its_element": {"Ba 5d": 0.27, "Au 5d": 0.1, "Bi 6s": 0.021, "Bi 6p": 0.48}}, "ground_state": {"method": "r²SCAN+rVV10", "program": "our DFT code", "energy_above_hull_meV_per_atom": 0, "magnetic_order": "none"}, "notes_on_the_results": {"notes": ["Within 1.5 eV of the Fermi level the density of states, per eV and atom and averaged over about 0.1 eV, is highest (0.65) at +1.30 eV. Within 1.5 eV of the Fermi level it is lowest (0.18) at +0.70 eV."]}, "run_times": {"this_property": ["Our DFT code, r²SCAN+rVV10 single point with density of states, 2 runs (10 atoms, 168 k-points, 1,092-point k-mesh for the density of states): 54 to 55 s each on 16 vCPUs (AMD EPYC).", "Of these, the runs added for the analysis of the shells (methods run: r²SCAN+rVV10) used 14 vCPU-minutes.", "Of these, the runs added for the analysis of the Fermi level (methods run: r²SCAN+rVV10) used 15 vCPU-minutes.", "A calculation may also rest on runs that weren't added for it."]}}